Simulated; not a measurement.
{"formula": "PtSO4", "space_group": "P4_2/m", "property": "lattice thermal conductivity", "of": {"temperature_K": 600}, "method": {"name": "the phonons' Boltzmann equation with three-phonon, four-phonon and isotope scattering, and wave-like tunnelling between branches, on forces from r²SCAN", "program": "The DFT code, phono3py 4.13 and FourPhonon 1.3, with our own scripts for the force constants", "known_error": "In our test of r²SCAN near 300 K on 44 crystals that are bonded in three dimensions, it lay typically 13% above single crystals' measured values and 50% above polycrystals', and one in ten was off by a factor of 2."}, "notes": ["The crystal is taken as perfectly ordered, and any mixing of its elements on one kind of site, as in a solid solution, would usually lower the conductivity, and greatly if their masses differ widely.", "The conductivity is a mean over directions, for the perfect lattice as it is at 0 K, whether or not that survives to this temperature.", "The force constants were fitted to the forces in 118 randomly displaced supercells, with Born charges found by perturbation theory with r²SCAN.", "The strongest bonds set the cubic forces' share, which says little of a loosely held atom.", "The carriers' medians are weighted by the heat that each mode carries, and that of the free path needn't be the product of the other two. These medians follow whichever modes still carry the heat, so more scattering can raise them.", "Branches are counted from the lowest at each wavevector.", "The phonons' mesh has 845 wavevectors, and a listed mode's share of the heat is that of all its equivalent wavevectors together. The modes nearest Γ also stand for the longer waves that the mesh misses, so their shares, and those of the lowest frequencies, depend on the mesh. The four-phonon rates are sampled at random, so the lifetime and share of a mode that is scattered mostly that way can be far off.", "Tunnelling between branches is in the conductivity, and is left out of the shares of the heat and of the medians.", "Wavevectors q are in the reciprocal axes of the conventional cell.", "The values leave out spin–orbit coupling.", "The remaining notes are on the crystal's structure and ground state.", "In our tests on compounds of Rh, Ir, Pd, Pt or Au with oxygen or a halogen, the gap in r²SCAN was typically 30 to 50% narrower than HSE06's, which may itself be too wide.", "With spin–orbit coupling a gap in r²SCAN is usually too narrow, so it needn't be nearer the real one than the gap without."], "caution": "Some of these results are doubtful; see the notes after them.", "structure": {"cell": {"a": 4.321, "c": 8.829}, "sites": [["Pt", "2c", 0, 0.5, 0], ["S", "2e", 0, 0, 0.25], ["O", "8k", 0.1874, 0.2173, 0.1571]], "relaxed_in": "r²SCAN", "starting_structure": "a calculated one from the Open Quantum Materials Database"}, "values": {"conductivity_W_per_m_K": 8.9, "conductivity_by_axis_W_per_m_K": {"a": 7.9, "b": 7.9, "c": 11}, "isotopically_pure_conductivity_W_per_m_K": 9.0, "conductivity_in_100_nm_grains_W_per_m_K": 6.0, "conductivity_by_axis_within_one_100_nm_grain_W_per_m_K": {"a": 5.6, "b": 5.6, "c": 6.8}, "frequency_below_which_heat_is_carried_in_100_nm_grains_cm-1": {"50%": 79, "90%": 177}, "percent_of_heat_by_the_lowest_three_branches_in_100_nm_grains": 57, "lattice_thermal_diffusivity_mm2_per_s": 3.5, "isochoric_heat_capacity_MJ_per_m3_K": 2.58, "heat_carriers": {"median_free_path_nm": 37, "median_speed_km_per_s": 2.3, "median_lifetime_ps": 14, "percent_of_heat_capacity_that_carries_half_the_heat": 2.0}, "frequency_below_which_heat_is_carried_cm-1": {"50%": 57, "90%": 147}, "percent_of_heat_by_frequency_cm-1": {"0 to 20": 10, "20 to 40": 18, "40 to 60": 23, "60 to 80": 12, "80 to 100": 14, "100 to 120": 8, "120 to 140": 4, "140 to 160": 2, "160 to 180": 2, "180 to 200": 2, "over 200": 4}, "percent_of_heat_by_branch": {"1": 18, "2": 21, "3": 29, "4": 6, "5": 11, "6": 3, "7 to 36": 13}, "modes_that_carry_the_most_heat": [{"branch": 3, "at": "q = (1/13, 0, 1/5)", "equivalent_wavevectors": 8, "frequency_cm-1": 43, "speed_km_per_s": 4.9, "lifetime_ps": 39, "percent_of_heat": 4.4}, {"branch": 3, "at": "q = (1/13, 1/13, 1/5)", "equivalent_wavevectors": 8, "frequency_cm-1": 46, "speed_km_per_s": 4.7, "lifetime_ps": 36, "percent_of_heat": 3.2}, {"branch": 3, "at": "q = (0, 0, 1/5)", "equivalent_wavevectors": 2, "frequency_cm-1": 40, "speed_km_per_s": 5.2, "lifetime_ps": 55, "percent_of_heat": 2.3}, {"branch": 3, "at": "q = (2/13, 0, 1/5)", "equivalent_wavevectors": 8, "frequency_cm-1": 52, "speed_km_per_s": 4.2, "lifetime_ps": 26, "percent_of_heat": 1.6}, {"branch": 1, "at": "q = (1/13, 0, 0)", "equivalent_wavevectors": 4, "frequency_cm-1": 7, "speed_km_per_s": 1.9, "lifetime_ps": 200, "percent_of_heat": 1.6}, {"branch": 3, "at": "q = (1/13, 2/13, 1/5)", "equivalent_wavevectors": 8, "frequency_cm-1": 54, "speed_km_per_s": 4.2, "lifetime_ps": 25, "percent_of_heat": 1.5}, {"branch": 3, "at": "q = (1/13, 1/13, 0)", "equivalent_wavevectors": 4, "frequency_cm-1": 23, "speed_km_per_s": 3.2, "lifetime_ps": 72, "percent_of_heat": 1.5}, {"branch": 2, "at": "q = (1/13, 0, 0)", "equivalent_wavevectors": 4, "frequency_cm-1": 10, "speed_km_per_s": 1.8, "lifetime_ps": 190, "percent_of_heat": 1.4}], "heat_capacity_weighted_anharmonic_linewidth_percent_of_frequency": 2.0, "cubic_forces_at_classical_thermal_displacements_percent_of_harmonic": 19, "four_phonon_percent_of_heat_carrying_phonons_scattering": 18, "tunnelling_percent_of_conductivity": 3}, "ground_state": {"method": "r²SCAN", "program": "dft", "energy_above_hull_meV_per_atom": 0, "magnetic_order": "none"}, "notes_on_the_results": {"notes": ["The conductivity would be 24% higher without four-phonon scattering, and 2% lower in the relaxation-time approximation.", "Our own correction for the longest sound waves, which phono3py's mesh samples poorly, gives 9% of the conductivity.", "The grains' walls are taken to scatter every phonon. The conductivity in grains includes 0.26 W/(m K) of tunnelling, which was calculated again with the walls' scattering added to the modes' widths. The values by axis within one grain include tunnelling.", "By the fitted force constants, the lowest optical mode at Γ is 102 cm⁻¹, moving the atoms mostly perpendicular to c, with 87% of its kinetic energy on Pt and 12% on O; and the lowest mode of the waves that double the cell, at Z, is 28 cm⁻¹, moving the atoms mostly perpendicular to c, with 58% of its kinetic energy on Pt, 28% on O and 14% on S. Under 40 cm⁻¹ the fit can be off by tens of cm⁻¹, and can hide a weak instability. A mode can be low because its atoms are heavy, so these shares needn't show which atom is held most loosely.", "A separate calculation of its harmonic spectrum, by frozen waves, found no imaginary mode at its own wavevectors.", "The remaining notes are on the crystal's structure and ground state.", "An estimate puts this formula's other structure higher. It rests on a stored DFT result in the DFT code's r²SCAN+rVV10, shifted by a fit to the scale of the DFT code's r²SCAN. Only the shift depends on a structure that a learned potential relaxed."]}, "run_times": {"this_property": ["Drawing of randomly displaced supercells: 2 s on 4 vCPUs (AMD EPYC).", "r²SCAN single point, 74 runs: from 10 s (36 atoms, 2×2×2 k-mesh) to 25 s (48 atoms, 2×2×2 k-mesh) on 4 vCPUs (AMD EPYC), summing to 20 min.", "r²SCAN single point, 48 runs (60 atoms): from 7 s (6 k-points) to 13 s (2×2×2 k-mesh) on 16 vCPUs (AMD EPYC), summing to 7.5 min.", "r²SCAN DFPT permittivity and Born charges with their ground state (12 atoms, 100 k-points, further k-points of its own for the field's response): 9 s on 16 vCPUs (AMD EPYC).", "phono3py and FourPhonon, phonon Boltzmann transport with three-phonon scattering and randomly sampled four-phonon processes, after a fit of force constants to given forces (12 atoms, 845 three-phonon q-points): 3.4 min on 16 vCPUs (AMD EPYC).", "Together these used 4.3 vCPU-hours."]}}